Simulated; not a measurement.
{"formula": "CdS", "space_group": "F-43m", "property": "a dopant's or impurity's charge states, levels and formation energy", "of": {"defect": "interstitial Zn"}, "series": ["Guests between the atoms in CdS (F-43m)", "Zn between the atoms in different crystals"], "results": {"r²SCAN": {"method": {"name": "r²SCAN supercell at one k-point, searched from several starting structures in PBEsol, corrected for its size, and set against HSE06's band edges, with the energies of the states that are stable or nearly so from a larger supercell of 128 atoms", "program": "VASP 6.6.1 for the supercells and the alignment of the band edges, and our DFT code for the host's permittivities, gap in HSE06 and competing phases, with our own scripts for the search, the relaxations and the size correction", "known_error": "As it's run here, against 10 measured levels of interstitials (all in Si or Ge), this method was 0.08 eV off on average, or 7% of the gap (18% at worst), where guessing mid-gap is 27% off. Any that it didn't find in the gap (2) count as at its edge. That passed our mark. The tests of the method as it's run here weren't blind: the calculation, and our rules for which values count, were refined after results on those cases had been seen, though nothing was fitted to them. Formation energies were checked only for 8 interstitial 3d metals in Si, and were 0.43 eV (16%) from measured ones on average, and mostly too low.", "formation_energies": "They are VASP's, all lowered by 0.08 eV, which is our DFT code's difference from it on single points at a charge of +2, each with its own elements. That is because VASP's PAW files here are lighter."}, "values": {"host_band_gap_in_HSE06_eV": 2.11, "stable_charges": [2, 1, 0], "further_charges_may_be_stable": true, "transition_levels": [{"charges": "+2/+1", "rests_on": "a hydrogen-like model with r²SCAN's band mass", "above_valence_band_eV": 2.0, "below_conduction_band_eV": 0.11, "kind": "shallow donor"}, {"charges": "+1/0", "rests_on": "a hydrogen-like model with r²SCAN's band mass", "above_valence_band_eV": 2.08, "below_conduction_band_eV": 0.03, "kind": "shallow donor"}], "formation_energy_with_fermi_level_at_valence_band_top_eV": {"+2": -1.75, "+1": 0.24, "0": 2.33}, "formation_energy_with_fermi_level_in_mid_gap_eV": 0.36, "growth_for_these_energies": {"favours_the_defect": "most", "chemical_potentials_from_elements_at_0_K_eV": {"Zn": -0.35}, "in_equilibrium_with": ["elemental Cd", "solid ZnS from the Materials Project"]}}, "bader_charges": {"method": "Bader's partition of r²SCAN's density in our DFT code, on VASP's structures and spins, in units of e. They are usually much smaller than formal charges.", "by_the_cell's_charge": {"+2": {"guest": 0.95, "nearest_neighbours": [{"element": "S", "count": 4, "mean_charge": -0.97, "in_the_perfect_crystal": -0.94}]}}}, "second_code": {"method": "Our DFT code repeated the stable states in r²SCAN as single points on VASP's structures and spins, with its own PAW files and its own energies of the elements. It then searched each for a lower electronic state, with the spin free and the atoms held. The structures, the band edges, any change in a larger supercell and any hydrogen-like estimate are taken from the first calculation, so those aren't checked.", "formation_energy_from_the_elements_in_mid_gap": {"VASP_eV": 0.08, "dft_eV": 0.0}, "search_by_charge": {"+2": "It found no state more than 0.05 eV lower."}}}, "HSE06": {"method": {"name": "HSE06 supercell at one k-point, with the atoms relaxed from where r²SCAN left them after a search in PBEsol, and corrected for its size, with r²SCAN's changes of energy in a larger supercell of 128 atoms", "program": "Our DFT code, after the semilocal runs in VASP 6.6.1, with our own scripts for the search, the relaxations and the size correction", "known_error": "As it's run here, against 9 measured levels of interstitials (all in Si or Ge), this method was 0.13 eV off on average, or 12% of the gap (28% at worst), where guessing mid-gap is 26% off. Any that it didn't find in the gap (2) count as at its edge. That missed our pass mark, since it lacked over a fifth of the levels. It gave no value for 1 more. The tests of the method as it's run here weren't blind: the calculation, and our rules for which values count, were refined after results on those cases had been seen, though nothing was fitted to them."}, "values": {"host_band_gap_eV": 2.11, "stable_charges": [2, 1, 0], "further_charges_may_be_stable": true, "transition_levels": [{"charges": "+2/+1", "rests_on": "a hydrogen-like model with r²SCAN's band mass", "above_valence_band_eV": 2.0, "below_conduction_band_eV": 0.11, "kind": "shallow donor"}, {"charges": "+1/0", "rests_on": "a hydrogen-like model with r²SCAN's band mass", "above_valence_band_eV": 2.08, "below_conduction_band_eV": 0.03, "kind": "shallow donor"}]}}, "DD-RSH-CAM": {"method": {"name": "DD-RSH-CAM supercell at one k-point, with the atoms relaxed from where r²SCAN left them after a search in PBEsol, and corrected for its size, with r²SCAN's changes of energy in a larger supercell of 128 atoms", "program": "Our DFT code, after the semilocal runs in VASP 6.6.1, with our own scripts for the search, the relaxations and the size correction", "known_error": "As it's run here, against 9 measured levels of interstitials (all in Si or Ge), this method was 0.23 eV off on average, or 20% of the gap (54% at worst), and mostly too high, where guessing mid-gap is 26% off. Any that it didn't find in the gap (2) count as at its edge. That missed our pass mark, since it lacked over a fifth of the levels. It gave no value for 1 more. The tests of the method as it's run here weren't blind: the calculation, and our rules for which values count, were refined after results on those cases had been seen, though nothing was fitted to them."}, "values": {"host_band_gap_eV": 2.68, "stable_charges": [2, 1, 0], "further_charges_may_be_stable": true, "transition_levels": [{"charges": "+2/+1", "rests_on": "a hydrogen-like model with r²SCAN's band mass", "above_valence_band_eV": 2.57, "below_conduction_band_eV": 0.11, "kind": "shallow donor"}, {"charges": "+1/0", "rests_on": "a hydrogen-like model with r²SCAN's band mass", "above_valence_band_eV": 2.65, "below_conduction_band_eV": 0.03, "kind": "shallow donor"}]}}}, "agreement": "The functionals r²SCAN, HSE06 and DD-RSH-CAM agree that this defect can turn positive (a donor level), and that it is stable at a charge of +2, +1 and 0. A level counts here however deep it is, and needn't dope the crystal. Further charges may be stable in each. Of the levels that can be compared, (+2/+1) differs most: r²SCAN, HSE06 and DD-RSH-CAM make it shallow by the same hydrogen-like model, and differ by 1% of the gap. These results aren't independent: the hybrids start from r²SCAN's structures and spins, or from each other's, and try no other charge, and r²SCAN takes HSE06's band edges.", "formation_energy_from_the_elements_in_mid_gap": {"about": "The guest comes from its element at 0 K, and any atom that it replaces returns to its own, so no compound limits their chemical potentials. The Fermi level is in the middle of HSE06's gap, and each method has its own lowest charge there. The elements have r²SCAN's structures and magnetic orders in each method, but for weak moments and moves worth under 0.05 eV, and any change that r²SCAN found in a larger supercell is added in each. Unless it's noted otherwise, the r²SCAN and rev-vdW-DF2 values are VASP's, shifted by our DFT code's difference from it on single points in r²SCAN. The HSE06 value comes from the same code and supercells as its levels, with no dispersion forces. The rev-vdW-DF2 value comes from single points in VASP on r²SCAN's structures and spins, at each charge within 0.5 eV of the lowest in r²SCAN. HSE06's and rev-vdW-DF2's formation energies haven't been checked against measurements.", "r²SCAN": {"program": "VASP, shifted towards our DFT code", "charge": 2, "energy_eV": 0.0}, "HSE06": {"program": "our DFT code", "charge": 2, "energy_eV": -0.06, "by_charge_with_fermi_level_at_valence_band_top_eV": {"+2": -2.16}}, "rev-vdW-DF2": {"program": "VASP, shifted towards our DFT code", "charge": 2, "energy_eV": 0.17}, "agreement": {"on_the_sign": "too near zero to tell", "spread_eV": 0.23}}, "explaining_quantities": {"about": "These are for the first supercell, and the charges that came out stable, except those whose energy is only an estimate. Each functional relaxes from the last one's structure, and stops once it's predicted to gain under 8 meV more (16 in r²SCAN, after its first step), so distances may be a few hundredths of an Å off its own minimum, or still the last one's. One k-point can split bonds that should be equal, by as much as 6% for a soft centre in a narrow gap, and so a splitting of that size doesn't show a real distortion. A guest's move off its site may be false too. Orbitals are Kohn–Sham ones at the supercell's one k-point, which misses the band edges, and count from that functional's own valence-band top with no correction for the cell's charge, so they aren't transition levels. The nearest atoms needn't all be bonded.", "host_band_edges_on_r²SCAN's_structure_with_the_mean_potentials_aligned": {"r²SCAN": {"valence_band_top_eV": 0.0, "conduction_band_bottom_eV": 1.53}, "HSE06": {"valence_band_top_eV": -0.39, "conduction_band_bottom_eV": 1.72}}, "host_static_permittivity_in_r²SCAN_principal_values": [9.1, 9.1, 9.1], "r²SCAN": {"moments_and_shares": "within VASP's atomic spheres", "by_charge": {"+2": {"no_atom_moved_in_this_functional": true, "nearest_atoms_Å": {"S": [2.4, 2.41, 2.41, 2.41]}, "largest_move_of_a_host_atom_Å": 0.2, "the_cell's_moment_μB": 0, "highest_filled_orbital": {"eV": -0.13, "percent_on_the_guest": 0}, "lowest_empty_orbital": {"eV": 2.22, "percent_on_the_guest": 7}}}}, "HSE06": {"moments_and_shares": "Hirshfeld's and Voronoi's, in our DFT code", "by_charge": {"+2": {"nearest_atoms_Å": {"S": [2.39, 2.4, 2.41, 2.41]}, "largest_move_of_a_host_atom_Å": 0.21, "the_cell's_moment_μB": 0, "highest_filled_orbital": {"eV": -0.16, "percent_on_the_guest": 0}, "lowest_empty_orbital": {"eV": 2.84, "percent_on_the_guest": 5}}}}, "DD-RSH-CAM": {"moments_and_shares": "Hirshfeld's and Voronoi's, in our DFT code", "by_charge": {"+2": {"nearest_atoms_Å": {"S": [2.39, 2.4, 2.41, 2.41]}, "largest_move_of_a_host_atom_Å": 0.21, "the_cell's_moment_μB": 0, "highest_filled_orbital": {"eV": -0.18, "percent_on_the_guest": 0}, "lowest_empty_orbital": {"eV": 3.44, "percent_on_the_guest": 5}}}}}, "structure": {"host": {"relaxed_in": "r²SCAN", "relaxed_by": "our DFT code", "cell": {"a": 5.878}, "sites": [["Cd", "4a", 0, 0, 0], ["S", "4c", 0.25, 0.25, 0.25]], "starting_structure": "a measured one from the Crystallography Open Database"}, "defect_in_r²SCAN": {"supercell_vectors_Å": [[-8.816, 0.0, 8.816], [0.0, 8.816, 8.816], [-8.816, 8.816, 0.0]], "the_16_nearest_atoms_from_the_guest_by_charge_Å": {"+2": [["S", -1.39, 1.36, 1.39], ["S", 1.4, 1.37, -1.4], ["S", -1.38, -1.41, -1.39], ["S", 1.39, -1.41, 1.38], ["Cd", -0.01, 3.13, 0.01], ["Cd", -0.01, -0.01, 3.13], ["Cd", -3.13, -0.01, 0.01], ["Cd", 0.01, 0.0, -3.14], ["Cd", 3.14, 0.0, -0.01], ["Cd", 0.0, -3.15, 0.0], ["S", 1.5, 4.41, 1.5], ["S", -1.5, 4.41, -1.5], ["S", -4.43, 1.47, -1.5], ["S", 1.5, 1.47, 4.43], ["S", -1.49, 1.48, -4.44], ["S", -4.43, -1.52, 1.5]]}}}, "notes": {"on all the methods": ["Charges from +2 to 0 were calculated, in a supercell of 54 atoms whose images lie 12.5 Å apart. There, at one mean-value k-point, away from Γ, VASP relaxed 36 defect structures with PBEsol, and then, with r²SCAN, the best at each charge that the defect held. A relaxation stops, often at its first step in the second functional, once it is predicted to gain under 4 meV more in the first or 8 meV in the second (16 after its first step), and that gain is counted. One that runs out of steps may have up to 50 meV left. The size correction (after Kumagai and Oba) uses a static permittivity of 9.1. Of the structures in PBEsol, 24 began from random places, at charges of +2 and 0, and two of these came to no usable end. Where PBEsol left other forms near the best there, the lowest few were relaxed in r²SCAN too. Last, three in PBEsol began from the best structure of a nearby charge. That stage found no clearly lower state that is counted.", "No run was made at a negative charge, since the search stops where PBEsol shows no level of the defect's own for more electrons, so such a state isn't ruled out.", "Only its likeliest places and some random ones were calculated, so a lower one may have been missed.", "A guest that takes a host atom's site, and leaves that atom between the others, can count as this defect too, but the search often misses such forms. The values aren't compared with those of the two as separate defects, which may cost less.", "Only the nearest neighbours are listed, so longer bonds may be left out.", "Every value leaves out spin–orbit coupling, which in r²SCAN narrows the host's gap by 0.02 eV (1%).", "The host was relaxed with its symmetry kept. On a coarser k-mesh that both codes took, VASP's gap with the supercell's PAW files differs from our DFT code's in HSE06 by −0.006 eV (−0.3%), and in DD-RSH-CAM by +0.008 eV (+0.3%).", "DD-RSH-CAM's share of exact exchange comes from the electronic permittivity in r²SCAN, and wasn't made self-consistent. Fitted to the screening in the random-phase approximation on r²SCAN's bands, its inverse range is 1.23 Å⁻¹.", "The search can still miss a lower structure. In 91 settled defects of a random sample, twelve further random starting structures at each charge that they held lowered the least energy at some Fermi level by over 0.1 eV in 11, in r²SCAN's first supercell. The median of those falls was 0.4 eV (17% of the gap), and the largest 1.9 eV. Counting unstable charges too, 27 of 424 states fell by over 0.1 eV. This record's values include no such further random structures.", "To scale any error here, 0.1 eV is 4.7% of this crystal's gap in HSE06. The tests and other runs of ours that the methods' notes cite mostly used earlier builds of the programs."], "on r²SCAN": ["Aligned by the mean electrostatic potential, HSE06's valence-band top lies 0.39 eV below r²SCAN's, and its conduction-band bottom 0.19 eV above r²SCAN's, whose gap is 1.53 eV with the supercell's settings. Unless it is said below, a deep level stays put while those edges move, so its depth changes by that edge's shift.", "With r²SCAN, VASP also relaxed the states that are stable or nearly so in a larger supercell, of 128 atoms whose images lie 16.6 Å apart, and corrected them likewise. That changed their energies by −0.05 eV at +2. The results include those changes, while the structures are the first cell's. Any other charge takes the change of the nearest one that was repeated. Counting from the valence-band top, the first cell alone gave (+2/+1) shallow, about 0.11 eV from the conduction-band bottom by a hydrogen-like model; (+1/0) shallow, about 0.027 eV from the conduction-band bottom by a hydrogen-like model.", "The level (+2/+1) is shallow: no deeper state of its electron was found by a search that began in PBEsol, and a hydrogen-like model with a calculated band mass of 0.17 free-electron masses binds it by roughly 0.11 eV. The level (+1/0) is shallow: no deeper state of its electron was found by a search that began in PBEsol, and a hydrogen-like model with a calculated band mass of 0.17 free-electron masses binds it by roughly 0.027 eV.", "At a charge of +2, it has 4 S at 2.41 Å.", "At a charge of 0 it or the atoms near it can rearrange, but the best such structure that was found misses being stable by 0.43 eV where it comes nearest: it has 5 S at 2.63 to 3.07 Å and 4 Cd at 2.68 Å.", "From its element at 0 K, whatever else that would form, it costs 0.35 eV less.", "With the Fermi level less than 0.88 eV above the valence-band top its energy is below zero, so it would form until it had pushed the Fermi level back.", "The chemical potentials rest on energies at 0 K in r²SCAN, by our DFT code, of the elements, the host and any competing phases, each relaxed within its symmetry and searched for lower magnetic states in small cells. Those phases were picked from lists of known and predicted crystals by earlier calculations and learned potentials' estimates, so one may have been missed. Unmeasured cells that seem to be only the host with a little of the guest weren't counted."], "on HSE06": ["Our DFT code then relaxed the perfect cell and four of the defect's structures in HSE06, on the same lattice. The perfect cell's atoms hardly moved. The valence-band top is the perfect cell's highest level, moved by HSE06's step from its k-point to the true top, and the gap of 2.1 eV is HSE06's by our DFT code.", "At each structure's end our DFT code searched for a lower electronic state, with the net spin free. The atoms were held in that search, so it can miss a state that is lower only once they have moved. For the states that count it found none more than 0.03 eV lower.", "With r²SCAN, VASP also relaxed the states that are stable or nearly so in a larger supercell, of 128 atoms whose images lie 16.6 Å apart, and corrected them likewise. That changed their energies by −0.05 eV at +2. HSE06 wasn't run in that cell, and its energies at those charges are given the same changes. Any other charge takes the change of the nearest one that was repeated.", "As the Fermi level rises through the gap, the defect's charge goes from +2 to +1, then 0. (+2/+1) is shallow: no deeper state of its electron was found, and a hydrogen-like model with a calculated band mass of 0.17 free-electron masses binds it by roughly 0.11 eV. (+1/0) is shallow: no deeper state of its electron was found, and a hydrogen-like model with a calculated band mass of 0.17 free-electron masses binds it by roughly 0.027 eV. No negative state was found to be stable in the gap.", "Counting from the valence-band top, the study from r²SCAN's energies, in the same gap, has (+2/+1) shallow, about 0.11 eV from the conduction-band bottom by a hydrogen-like model; (+1/0) shallow, about 0.027 eV from the conduction-band bottom by a hydrogen-like model.", "At a charge of +2, it has 4 S at 2.40 Å.", "At a charge of 0 it can rearrange, but the best such structure that was found misses being stable by 0.68 eV where it comes nearest: it has 5 S at 2.63 to 3.06 Å and 4 Cd at 2.69 Å.", "The defect's own relaxation in HSE06 gained 0.00 eV at +2, 0.01 eV at +1 and 0.00 eV at 0.", "These further numbers aren't settled. Another state at a charge of +1 isn't counted, since some of the charge is in a band. If it is counted, then by HSE06's own states, at +2, +1 and 0, (+2/+1) lies 0.18 eV inside the conduction band. The energy of so spread an electron depends on the cell. At its one k-point, the perfect crystal's lowest empty level lies 0.92 eV above the conduction-band bottom, and the electron gains up to 0.10 eV by exchange with itself.", "A shallow level's depth isn't the hybrid's own, since the model takes the mass and permittivity that the study in r²SCAN used."], "on DD-RSH-CAM": ["Our DFT code then relaxed the perfect cell and four of the defect's structures in DD-RSH-CAM, on the same lattice. The perfect cell's atoms hardly moved. The valence-band top is the perfect cell's highest level, moved by DD-RSH-CAM's step from its k-point to the true top, and the gap of 2.7 eV is DD-RSH-CAM's by our DFT code. DD-RSH-CAM's share of exact exchange falls from 100% at short range to 18% at long range, which is the inverse of the crystal's electronic permittivity, and is half way between at 0.4 Å.", "At each structure's end our DFT code searched for a lower electronic state, with the net spin free. The atoms were held in that search, so it can miss a state that is lower only once they have moved. For the states that count it found none more than 0.03 eV lower.", "With r²SCAN, VASP also relaxed the states that are stable or nearly so in a larger supercell, of 128 atoms whose images lie 16.6 Å apart, and corrected them likewise. That changed their energies by −0.05 eV at +2. DD-RSH-CAM wasn't run in that cell, and its energies at those charges are given the same changes. Any other charge takes the change of the nearest one that was repeated.", "As the Fermi level rises through the gap, the defect's charge goes from +2 to +1, then 0. (+2/+1) is shallow: no deeper state of its electron was found, and a hydrogen-like model with a calculated band mass of 0.17 free-electron masses binds it by roughly 0.11 eV. (+1/0) is shallow: no deeper state of its electron was found, and a hydrogen-like model with a calculated band mass of 0.17 free-electron masses binds it by roughly 0.027 eV. No negative state was found to be stable in the gap.", "Counting from the valence-band top, the study from r²SCAN's energies, in HSE06's gap of 2.1 eV, has (+2/+1) shallow, about 0.11 eV from the conduction-band bottom by a hydrogen-like model; (+1/0) shallow, about 0.027 eV from the conduction-band bottom by a hydrogen-like model.", "At a charge of +2, it has 4 S at 2.40 Å.", "At a charge of 0 it can rearrange, but the best such structure that was found misses being stable by 0.54 eV where it comes nearest: it has 5 S at 2.62 to 3.05 Å and 4 Cd at 2.71 Å.", "The defect's own relaxation in DD-RSH-CAM gained 0.01 eV at +2, 0.01 eV at +1 and 0.01 eV at 0.", "These further numbers aren't settled. Another state at a charge of +1 isn't counted, since some of the charge is in a band. If it is counted, then by DD-RSH-CAM's own states, at +2, +1 and 0, (+2/+1) lies 0.01 eV inside the conduction band. The energy of so spread an electron depends on the cell. At its one k-point, the perfect crystal's lowest empty level lies 0.96 eV above the conduction-band bottom, and the electron gains up to 0.29 eV by exchange with itself.", "A shallow level's depth isn't the hybrid's own, since the model takes the mass and permittivity that the study in r²SCAN used."]}, "run_times": ["HSE06 single point, with a search for lower states, in our DFT code (54 atoms): 286 s on 8 vCPUs (Intel Xeon).", "HSE06 relaxation, with a search for lower states, in our DFT code, 5 runs (54 to 55 atoms): 79 to 814 s each on 8 vCPUs (AMD EPYC, Intel Xeon).", "HSE06 band edges of the host in our DFT code (2 atoms): 5 s on 16 vCPUs (AMD EPYC).", "DD-RSH-CAM single point, with a search for lower states, in our DFT code (54 atoms): 252 s on 8 vCPUs (AMD EPYC).", "DD-RSH-CAM relaxation, with a search for lower states, in our DFT code, 5 runs (54 to 55 atoms): 169 to 1,619 s each on 8 vCPUs (Intel Xeon).", "DD-RSH-CAM band edges of the host in our DFT code (2 atoms): 7 s on 16 vCPUs (AMD EPYC).", "HSE06 single point of a reference in our DFT code (2 atoms): 15 s on 8 vCPUs (AMD EPYC).", "r²SCAN single point, with a search for lower states, in our DFT code, 2 runs (54 to 55 atoms): 47 to 55 s each on 8 vCPUs (AMD EPYC).", "r²SCAN single point of a reference in our DFT code (2 atoms): 4 s on 8 vCPUs (AMD EPYC)."]}